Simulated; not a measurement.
{"formula": "C19H11NO2RuS", "space_group": "P-1", "property": "band gap", "method": {"name": "HSE06, without phonons or spin–orbit coupling, but for the values that name the coupling", "program": "dft", "known_error": ""}, "notes": ["If this gap lies between the filled and the empty d levels of Ru, excitations within that shell can absorb light far below it.", "HSE06's band edges were sought on its k-mesh, at points where the ground state's bands lie at or near their edges, and where its own levels pointed to a narrower gap. So a place that symmetry doesn't fix is usually taken from those bands, and is only rough.", "Coordinates of k are in the reciprocal axes of the conventional cell."], "values": {"band_gap_eV": 3.22, "gap_type": "indirect, but nearly direct", "valence_top_at": "zone-boundary point k = (0.5, −0.5, 0.5)", "conduction_bottom_at": "near k = (0.05, −0.32, 0.44)", "least_direct_gap_eV": 3.24, "least_direct_gap_at": "near k = (0.07, −0.34, 0.48)", "band_gap_with_spin_orbit_eV": 3.22}, "structure": {"cell": {"a": 8.596, "b": 9.518, "c": 10.201, "alpha": 105.36, "beta": 90.28, "gamma": 108.84}, "sites": [["N", "2i", 0.2263, 0.2197, 0.304], ["H", "2i", 0.029, 0.3708, 0.1234], ["H", "2i", 0.1089, 0.4714, 0.5254], ["H", "2i", 0.1559, 0.8349, 0.9617], ["H", "2i", 0.2644, 0.718, 0.6957], ["H", "2i", 0.2838, 0.5966, 0.2084], ["H", "2i", 0.3101, 0.4642, 0.9742], ["H", "2i", 0.3597, 0.7116, 0.9256], ["H", "2i", 0.3972, 0.0748, 0.0278], ["H", "2i", 0.4092, 0.2903, 0.9351], ["H", "2i", 0.4587, 0.3257, 0.4082], ["H", "2i", 0.5093, 0.5704, 0.3469], ["Ru", "2i", 0.156, 0.0269, 0.381], ["C", "2i", 0.0375, 0.914, 0.8227], ["C", "2i", 0.0411, 0.037, 0.7681], ["C", "2i", 0.106, 0.2269, 0.2216], ["C", "2i", 0.1207, 0.3285, 0.653], ["C", "2i", 0.126, 0.3635, 0.1866], ["C", "2i", 0.1553, 0.471, 0.6243], ["C", "2i", 0.1627, 0.9282, 0.9179], ["C", "2i", 0.1722, 0.178, 0.8155], ["C", "2i", 0.1836, 0.3217, 0.7784], ["C", "2i", 0.243, 0.6092, 0.7196], ["C", "2i", 0.2487, 0.9066, 0.2548], ["C", "2i", 0.2686, 0.4898, 0.2337], ["C", "2i", 0.2674, 0.4646, 0.8743], ["C", "2i", 0.2961, 0.6054, 0.8471], ["C", "2i", 0.297, 0.0637, 0.9565], ["C", "2i", 0.3017, 0.1862, 0.9055], ["C", "2i", 0.3405, 0.0989, 0.5184], ["C", "2i", 0.3661, 0.3406, 0.3461], ["C", "2i", 0.3929, 0.4773, 0.3127], ["O", "2i", 0.3023, 0.8317, 0.172], ["O", "2i", 0.4561, 0.14, 0.5941], ["S", "2i", 0.0102, 0.8294, 0.4777]], "relaxed_in": "r²SCAN+rVV10", "starting_structure": "a measured one from the Crystallography Open Database"}, "ground_state": {"method": "r²SCAN+rVV10", "program": "dft", "energy_above_hull_meV_per_atom": 221, "band_gap_eV": 2.51, "magnetic_order": "none"}, "notes_on_the_results": {"notes": ["Spin–orbit coupling doesn't change the gap in r²SCAN on this structure, and so is taken not to change HSE06's."]}, "run_times": {"this_property": ["HSE06 single point with band energies (70 atoms, 12 k-points, bands at 8 k-points): 66 s on 32 vCPUs (Intel Xeon).", "r²SCAN single point, 2 runs (70 atoms): 12 s (18 k-points) and 23 s (60 k-points) on 16 vCPUs (AMD EPYC).", "r²SCAN single point with band energies, 3 runs (70 atoms, 18 k-points): from 15 s (bands at 30 k-points) to 87 s (bands at 38 k-points) on 16 vCPUs, summing to 2.4 min.", "r²SCAN+SOC single point with band energies (70 atoms, 18 k-points, with a search for the band edges over many further k-points): 29 s on 16 vCPUs (AMD EPYC).", "Together these used 91 vCPU-minutes.", "Of these, the runs added for a study of the band edges with spin–orbit coupling (methods run: r²SCAN, r²SCAN+SOC) used 56 vCPU-minutes.", "A calculation may also rest on runs that weren't added for it."]}}